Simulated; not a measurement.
{"formula": "Ca5Ga2As6", "space_group": "Pbam", "property": "point defect", "of": {"defect": "interstitial H"}, "method": {"name": "r²SCAN supercell at one k-point, searched from several starting structures in PBEsol, corrected for its size, and set against HSE06's band edges", "program": "VASP 6.6.1, with our DFT code for the band edges and the permittivity, and pydefect 0.10.1 for the correction", "known_error": "Hydrogen's levels were 0.07 eV from measured ones on average in eight semiconductors; formation energies were 0.5 eV off for Schottky and Frenkel pairs, nearly all in halides, and a like calculation of neutral oxygen vacancies was 0.8 eV off."}, "notes": ["H₂ is taken as no richer than at 1000 K and 1 bar, and all else is at 0 K.", "Only its likeliest places were calculated, so a lower one may have been missed. Only the nearest neighbours are listed, so longer bonds may be left out."], "caution": "Some of these results are doubtful; see the notes after them.", "values": {"host_band_gap_eV": 0.7, "stable_charges": [1, -1], "further_charges_may_be_stable": true, "transition_levels": [{"charges": "+1/-1", "above_valence_band_eV": 0.23, "below_conduction_band_eV": 0.47}], "formation_energy_with_fermi_level_at_valence_band_top_eV": {"+1": 1.21, "-1": 1.67}, "formation_energy_with_fermi_level_in_mid_gap_eV": 1.32, "growth_for_these_energies": {"favours_the_defect": "most", "chemical_potentials_from_elements_at_0_K_eV": {"H": -0.71}, "in_equilibrium_with": ["H₂ gas at 1000 K and 1 bar"]}}, "structure": {"cell": {"a": 11.38, "b": 13.171, "c": 4.144}, "sites": [["Ca", "2a", 0, 0, 0], ["Ca", "4g", 0.0888, 0.2518, 0], ["Ca", "4g", 0.175, 0.5145, 0], ["Ga", "4h", 0.1723, 0.7121, 0.5], ["As", "4g", 0.1613, 0.8185, 0], ["As", "4h", 0.019, 0.407, 0.5], ["As", "4h", 0.1561, 0.0976, 0.5]], "relaxed_in": "r²SCAN", "starting_structure": "a measured one from the Crystallography Open Database"}, "ground_state": {"method": "r²SCAN", "program": "our DFT code", "energy_above_hull_meV_per_atom": 0, "magnetic_order": "none"}, "notes_on_the_results": {"notes": ["Charges from +1 to −1 were calculated, in a supercell of 78 atoms whose images lie 11.4 Å apart. There, at one mean-value k-point, away from Γ, VASP relaxed twelve defect structures with PBEsol, and then, with r²SCAN, the best at each charge that the defect held. A relaxation stops, often at its first step in the second functional, once it is predicted to gain under 4 meV more in the first or 8 meV in the second, and that gain is counted. One that runs out of steps may have up to 50 meV left. The size correction (after Kumagai and Oba) uses a static permittivity of 15.6 to 19.2 by axis, from our DFT code's perturbation theory with r²SCAN. That functional gives this crystal a direct gap of only 0.39 eV, so the permittivity is a rough one, from a coarse k-mesh that avoids the points of high symmetry.", "Aligned by the mean electrostatic potential, HSE06's valence-band top lies 0.17 eV below r²SCAN's, and its conduction-band bottom 0.15 eV above r²SCAN's, whose gap is 0.37 eV with the supercell's settings. Unless it is said below, a deep level stays put while those edges move, so its depth changes by that edge's shift.", "The level (+1/−1) is where those two charges cross, but the charge 0 may be stable between them, since the search for a trapped hole found only one that is spread over many atoms, whose depth this method can't give. The charge of +1 may not be stable at all, since the state at a charge of 0 may lie lower.", "At a charge of +1, it has 1 As at 1.55 Å. At a charge of −1, it has 1 As at 1.64 Å.", "These further numbers aren't settled. A state at a charge of 0 isn't counted, since a carrier might trap itself more deeply. If it is counted, then by r²SCAN's own states, at +1, 0 and −1, (0/−1) lies 0.00 eV inside the valence band.", "The remaining notes are on the crystal's structure and ground state.", "In r²SCAN, a gap as narrow as this crystal's is often half the real one, or less."]}, "run_times": {"this_property": ["Our DFT code, r²SCAN single point (26 atoms, 20 k-points): 24 s on 4 vCPUs (AMD EPYC).", "Our DFT code, HSE06 single point with band energies (26 atoms, 24 k-points, bands at 2 k-points): 5.7 min on 32 vCPUs (AMD EPYC).", "Our DFT code, r²SCAN single point with band energies (26 atoms, 32 k-points, bands at 4 k-points): 29 s on 4 vCPUs (AMD EPYC).", "Our DFT code, r²SCAN DFPT permittivity and Born charges with their ground state (26 atoms, 12 k-points): 6.8 min on 16 vCPUs (AMD EPYC).", "Our DFT code, r²SCAN DFPT Γ-point phonons with their ground state (26 atoms, 12 k-points): 34 min on 16 vCPUs (AMD EPYC).", "pydefect, finite-size charge corrections, 16 runs: 2 to 3 s each on 4 vCPUs (AMD EPYC), summing to 35 s.", "Its runs, timed or not, include those on the perfect crystal, and any on an element, but not those behind its hull of competing phases."]}}